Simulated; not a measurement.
{"material": "amorphous Co₇₃Ta₁₇Cu₁₀", "nominal_atomic_percent": {"Co": 73.0, "Cu": 10.0, "Ta": 17.0}, "how_its_cells_were_made": "The learned potential PET-OMat-S 1.0 cooled 4 melts of about 100 atoms (starting temperature 1900 to 2100 K) at 15 to 16 K/ps, with its pressure corrected to DFT's, to 45% of their starting temperature, and then to 300 K in a few ps. VASP, in r²SCAN at one k-point, with collinear spin from a ferromagnetic start, then relaxed each glass's atoms and volume at 0 K. So fast a quench leaves more disorder than a real glass has, and the composition may really crystallise or unmix.", "cell": "Number 3 of 4. One cell's values scatter about the glass's.", "atoms_in_the_cell": {"Co": 73, "Cu": 10, "Ta": 17}, "structure": {"method": "A learned potential's quench, relaxed in r²SCAN by VASP.", "cubic_cell_side_angstrom": 10.659, "positions_angstrom": {"Co": [[3.71, 9.33, 2.51], [9.64, 9.55, 2.13], [1.41, 7.02, 6.07], [5.58, 3.23, 8.9], [6.43, 3.65, 4.96], [7.03, 2.79, 7.03], [4.24, 2.88, 2.88], [5.64, 1.04, 7.95], [0.19, 3.54, 1.13], [7.21, 7.47, 6.32], [3.04, 7.6, 4.43], [8.42, 1.58, 5.37], [3.52, 0.95, 1.57], [5.25, 9.99, 0.88], [9.87, 6.05, 4.28], [10.23, 0.74, 6.66], [10.0, 5.1, 8.32], [8.93, 8.32, 4.28], [10.28, 0.99, 1.06], [8.14, 10.64, 3.74], [8.01, 0.56, 7.75], [0.72, 5.75, 10.4], [1.61, 0.16, 8.01], [6.64, 8.97, 4.53], [5.92, 9.51, 6.91], [3.56, 7.06, 7.5], [6.15, 4.18, 2.61], [9.04, 7.09, 2.19], [8.3, 5.05, 6.44], [9.69, 7.48, 9.34], [6.78, 6.22, 1.55], [8.87, 3.76, 4.73], [9.4, 2.93, 7.2], [4.5, 5.55, 1.43], [2.3, 3.38, 4.7], [5.01, 7.34, 5.63], [10.06, 3.19, 9.66], [10.09, 1.1, 9.0], [2.94, 5.15, 6.16], [0.5, 7.98, 3.49], [10.51, 0.11, 4.01], [10.02, 9.56, 8.01], [6.41, 9.98, 9.52], [2.75, 8.83, 0.18], [7.36, 7.66, 10.32], [9.48, 2.07, 2.96], [0.26, 4.73, 6.0], [8.46, 9.74, 6.03], [6.7, 4.09, 0.36], [5.65, 7.67, 8.48], [5.17, 7.5, 3.12], [7.75, 6.32, 8.41], [3.8, 0.43, 6.74], [5.12, 7.76, 0.51], [7.81, 0.57, 1.46], [5.8, 5.68, 9.76], [1.84, 3.85, 9.8], [7.88, 8.71, 8.17], [0.08, 2.38, 5.11], [2.68, 9.04, 6.51], [0.61, 9.93, 10.13], [7.33, 1.67, 9.7], [0.3, 5.82, 2.02], [0.22, 3.99, 3.48], [1.72, 0.81, 5.67], [3.38, 2.09, 8.47], [8.55, 2.71, 0.74], [7.86, 4.02, 8.86], [7.24, 2.28, 3.26], [2.06, 9.72, 4.12], [1.62, 5.7, 4.14], [6.17, 0.8, 5.53], [3.74, 4.48, 8.31]], "Cu": [[0.33, 7.94, 0.79], [8.63, 4.55, 2.44], [3.6, 1.12, 4.31], [2.36, 4.37, 2.11], [1.4, 10.02, 1.82], [0.34, 9.22, 5.81], [1.57, 5.58, 8.06], [5.94, 2.01, 1.19], [4.4, 9.6, 4.91], [4.69, 1.08, 10.1]], "Ta": [[8.85, 5.55, 0.05], [1.51, 1.83, 2.81], [5.66, 0.32, 3.09], [3.32, 6.43, 9.95], [1.77, 1.4, 10.38], [3.9, 9.54, 8.83], [8.83, 9.82, 10.29], [4.3, 5.22, 4.07], [3.97, 3.5, 0.23], [2.64, 7.05, 2.05], [4.33, 2.86, 6.22], [1.34, 2.84, 7.49], [1.33, 8.13, 8.61], [9.67, 7.18, 6.75], [5.8, 5.3, 6.97], [7.18, 8.71, 2.02], [7.23, 6.2, 4.16]]}}, "density": {"method": "The volume that VASP's r²SCAN gave after the learned potential's quench.", "known_error": "Against 31 measured amorphous metals it was 3% high on average, and its root-mean-square error in a change was 9%.", "g_per_cm3": 11.0}}